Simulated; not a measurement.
{"formula": "CaPuCl6", "space_group": "R-3", "property": "magnetic ground state among collinear orders", "method": {"name": "r²SCAN+U (U = 1 eV on Pu)", "program": "dft", "known_error": "Our tests don't give its error for the magnetic order of a compound of Np or Pu, and it can choose the wrong order, or give one to a crystal that really has none."}, "notes": ["The moments are spins alone, and a site's is that within a sphere whose radius is about 0.4 of its atom's shortest bond.", "The values with spin–orbit coupling rest on a further run, with no atom moved and the spins started along c. All the others leave it out. A small change in an actinide's spin doesn't show that the coupling matters little.", "The moments on plutonium are the spins alone, without the orbital moment, which opposes the spin and is usually as large or larger. The real moments on plutonium, and their order, may be quite different, or they may vanish."], "caution": "Some of these results are doubtful; see the notes after them.", "structure": {"cell": {"a": 6.546, "c": 18.883}, "sites": [["Ca", "3a", 0, 0, 0], ["Pu", "3b", 0, 0, 0.5], ["Cl", "18f", -0.0038, 0.3183, 0.5825]], "relaxed_in": "r²SCAN+U (U = 1 eV on Pu)", "starting_structure": "a calculated one from the Alexandria database"}, "values": {"magnetic_order": "ferromagnetic", "kind_of_order_is_decided_in_this_method": false, "net_moment_μB_per_formula_unit": 4.0, "magnetisation_T": 0.2, "site_moments_μB": {"Pu": 3.87}, "with_spin_orbit": {"sizes_of_spin_moments_μB": {"Pu": 3.69}, "net_spin_moment_μB_per_formula_unit": 3.84}, "without_it_on_the_same_k_points": {"sizes_of_spin_moments_μB": {"Pu": 3.87}, "net_spin_moment_μB_per_formula_unit": 4.0}, "list_of_orders": [{"order": "spins opposed in 2/3 of the Pu–Pu pairs at 6.55 Å and 1/3 at 7.34 Å", "energy_meV_per_magnetic_atom": -0.4}, {"order": "spins opposed in 2/3 of the Pu–Pu pairs at 6.55 Å and 2/3 at 7.34 Å", "energy_meV_per_magnetic_atom": -0.4}, {"order": "spins opposed in none of the Pu–Pu pairs at 6.55 Å and all at 7.34 Å", "energy_meV_per_magnetic_atom": -0.2}, {"order": "parallel spins", "energy_meV_per_magnetic_atom": 0}]}, "ground_state": {"method": "r²SCAN+U", "program": "dft", "energy_above_hull_meV_per_atom": 7}, "notes_on_the_results": {"notes": ["By their coarse meshes of k-points, the list's energies can be several meV off.", "The lowest orders that were compared lie within 1 meV per magnetic atom of each other, so in this method the crystal would order only below about 10 K, if at all, unless other pairs of spins couple more strongly.", "The magnetic order is undecided, since the lowest states are too close to rank with confidence. One of them has opposed spins and no net moment, and the values are for another.", "This is the lowest state found from four collinear starts. The list's distances and energies, per Pu, are from rougher runs with fewer k-points, on the structure relaxed from parallel spins. With the full k-points, and relaxed only where that promised a gain, the best other state lies 0.1 meV per Pu higher. The gap depends on the order: in r²SCAN+U and on the same k-points, another state, with opposed spins and no net moment, has a gap that is 0.10 eV wider. In the rougher runs, an opposed order at −0.2 meV per Pu has a gap in r²SCAN+U that is 0.22 eV wider than parallel spins'.", "The electrons with a U may settle in several states, and this is the lowest that a search found in this cell."]}}